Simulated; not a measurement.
{"formula": "MgNiIrIn", "space_group": "F-43m", "property": "orbital make-up of the electronic states", "method": {"name": "r²SCAN, with Löwdin's projections of the states", "program": "our DFT code", "known_error": "In our tests on 61 crystals, our DFT code and VASP agreed within 0.05 eV on a centre and 1 point on a share nine times in ten, but another choice of orbitals often changes a share by 10 to 60% of itself, and typically moves a centre by 0.1 eV, or by 0.3 for an early metal's d and 0.7 for a metal's p."}, "notes": ["Our DFT code projects the states on free atoms' orbitals, made orthogonal by Löwdin's method, and our own script averages over energy, so counts and shares are approximate.", "A shell's centre is the mean energy of the middle 80% of its filled states, over all its element's atoms, and its marks are the means around their 10% and 90% points. Its count includes its share of the bonds, so a formally empty shell has one too.", "Energies are from the Fermi level, and states are counted down to −12 eV, or −17 for In 5s and In 5p. A shell may have gaps between its marks, so its centre is a mean and needn't be a level. Weight in a distant band can pull a mark far out, and the centre too.", "Densities of states are of both spins, and are converged to about 5%, except beside narrow peaks and in dips. Those at the Fermi level are averaged over about 0.1 eV, so beside a steep edge they take in its tail.", "The rest of the states lies in shells that aren't named, such as most elements' outer s, or in no orbital, as between the atoms. Most metals' empty p shells aren't projected on, so their neighbours' counts and shares take in part of that weight.", "These states are calculated without spin–orbit coupling, which would split In 5p and Ir 5d.", "The remaining notes are on the crystal's structure and ground state.", "r²SCAN can give a metal moments that are too large, or that the real one lacks, and can choose the wrong order."], "caution": "The crystal's structure or ground state is in some doubt; see the notes after the results.", "structure": {"cell": {"a": 6.25}, "sites": [["Mg", "4a", 0, 0, 0], ["Ni", "4c", 0.25, 0.25, 0.25], ["Ir", "4d", 0.75, 0.75, 0.75], ["In", "4b", 0.5, 0.5, 0.5]], "relaxed_in": "r²SCAN", "starting_structure": "a calculated one from the Alexandria database"}, "values": {"filled_shells": {"Ni 3d": {"electrons_per_atom": 9.0, "centre_eV": -1.93, "lower_mark_eV": -3.2, "upper_mark_eV": -1.1}, "Ir 5d": {"electrons_per_atom": 8.4, "centre_eV": -2.59, "lower_mark_eV": -4.4, "upper_mark_eV": -1.2}, "In 5s": {"electrons_per_atom": 1.3, "centre_eV": -6.9, "lower_mark_eV": -8.8, "upper_mark_eV": -3.3}, "In 5p": {"electrons_per_atom": 2.7, "centre_eV": -3.86, "lower_mark_eV": -6.5, "upper_mark_eV": -1.2}}, "states_at_the_fermi_level_per_eV_per_atom": 0.36, "mean_states_per_eV_per_atom_in_ranges_from_the_fermi_level": {"−1.5 to 0 eV": 0.77, "−0.3 to 0 eV": 0.26, "0 to 0.3 eV": 0.46, "0 to 1.5 eV": 0.4}, "shares_at_the_fermi_level_percent": {"Ni 3d": 38, "Ir 5d": 28, "In 5p": 17, "In 5s": 2, "the rest": 14}, "states_at_the_fermi_level_per_eV_per_atom_of_its_element": {"Ni 3d": 0.55, "Ir 5d": 0.41, "In 5s": 0.032, "In 5p": 0.24}}, "ground_state": {"method": "r²SCAN", "program": "our DFT code", "energy_above_hull_meV_per_atom": 51, "magnetic_order": "antiferromagnetic", "kind_of_order_is_decided_in_this_method": false}, "notes_on_the_results": {"notes": ["Within 1.5 eV of the Fermi level the density of states, per eV and atom and averaged over about 0.1 eV, is highest (2.44) at the lower end of that range. Within 1.5 eV of the Fermi level it is lowest (0.25) at −0.20 eV.", "The remaining notes are on the crystal's structure and ground state.", "The magnetic order is undecided, since the lowest states are too close to rank with confidence.", "In its magnetic order, a distortion strains the crystal by up to 0.6%, which is averaged out in the structure that is given."]}, "run_times": {"this_property": ["Our DFT code, r²SCAN single point with density of states, 2 runs (8 atoms, 384 k-points, 2,475-point k-mesh for the density of states, spin-polarised): 34 to 46 s each on 16 vCPUs (AMD EPYC)."]}}